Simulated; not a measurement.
{"formula": "Cs2Cu(SeO3)2", "space_group": "C2/m", "property": "refractive index and optical absorption", "method": {"name": "r²SCAN by independent particles, moved to HSE06's gap, without excitons, local fields, phonons or spin–orbit coupling", "program": "dft", "known_error": "We have no test on magnets, and in our tests on 54 other crystals with direct gaps over 1.2 eV, it missed the refractive index measured below the gap by 3% on average."}, "notes": ["The onsets share the error of HSE06's gap. In our tests on nine magnetic oxides of copper, HSE06's gap was always wider than the measured one, by 1.4 eV on average.", "The remaining notes are on the crystal's structure and ground state.", "r²SCAN binds monovalent Cu in oxides too weakly against divalent Cu and the metal, by about 0.1 eV for each Cu atom in our test against measurement. So it makes Cu₂O unstable against CuO and Cu, though the real one is stable.", "r²SCAN can choose the wrong magnetic order, or give one to a crystal that really has none."], "caution": "Some of these results are doubtful; see the notes after them.", "structure": {"cell": {"a": 13.709, "b": 5.309, "c": 7.614, "beta": 122.01}, "sites": [["Cs", "4i", 0.1996, 0, 0.7135], ["Cu", "2a", 0, 0, 0], ["Se", "4i", 0.4738, 0, 0.7069], ["O", "4i", 0.383, 0, 0.1485], ["O", "8j", 0.0738, 0.2453, 0.2206]], "relaxed_in": "r²SCAN", "starting_structure": "a calculated one from the Alexandria database"}, "values": {"refractive_index_at_long_wavelengths": 1.74, "electronic_permittivity": 3.02, "refractive_index_at_589_nm": 1.79, "refractive_index_at_589_nm_by_polarisation": {"at 61° from c": 1.71, "at 29° from a": 1.75, "along b": 1.91}, "birefringence_at_long_wavelengths": 0.164, "birefringence_at_589_nm": 0.201, "abbe_number": 16, "onset_of_direct_absorption_at_1_per_μm_eV": 3.03, "onset_above_band_gap_eV": 0.0, "onset_of_direct_absorption_at_10_per_μm_eV": 3.93, "direct_absorption_at_589_nm_per_μm": 0, "efficiency_of_an_ideal_solar_cell_0.5_μm_thick_by_direct_absorption_percent": 2.9}, "ground_state": {"method": "r²SCAN", "program": "dft", "energy_above_hull_meV_per_atom": 53, "magnetic_order": "antiferromagnetic"}, "notes_on_the_results": {"notes": ["Every transition is moved up by 1.73 eV, which makes the least direct gap 3.03 eV, as in HSE06. That is also its band gap.", "The transition across r²SCAN's least direct gap is weak: its Kane energy 2|p|²/m is 0.14 eV, as a mean over polarisations. No transition at that point up to 3.0 eV higher has a mean Kane energy of 1 eV.", "Some polarisation reaches 1 per μm at 3.03 eV, and each has done so by 4.58 eV. But they don't all reach it at once until 5.00 eV.", "Up to 10 eV, the mean ε₂, smoothed by 0.1 eV, has 5 peaks, of which the lowest in energy and the most prominent are 0.52 at 3.1 eV, 3.4 at 4.0 eV, 0.77 at 5.3 eV and 2.7 at 9.0 eV.", "The mean indices, the absorption, its onsets and the efficiency are from n and k averaged over the three principal polarisations, whose permittivities are the eigenvalues of the complex tensor. The electronic permittivity is the mean of those eigenvalues in the static limit, and so needn't be the mean index squared.", "Sunlight (AM1.5G) offers 1.7 mA/cm² above the band gap of 3.03 eV, of which a film 500 nm thick on a mirror, with no reflection at its front, absorbs 1.1. With only the radiative loss of a perfect absorber with that gap, a film's efficiency would be 2.9%. That is as uncertain as the absorption near the edge.", "At photon energies where a polarisation has a negative ε₁ and an ε₂ under 0.05, it reflects light and hardly absorbs it, so its k counts as zero in the absorption, the onsets and the efficiency.", "The shift exceeds the gap that it corrects, so the strength of the absorption near the edge is uncertain. Where that absorption is strong, the index is uncertain too, even at long wavelengths. In a magnet one shift for all transitions is crude, and those within an ion's own shell, which colour many such crystals, are missing. Local fields, which are strong in a molecule or a molecular ion, would lower the index most along its bonds, and can halve the birefringence.", "The remaining notes are on the crystal's structure and ground state.", "Without a U, the gap in r²SCAN of a compound with moments on an open d shell can be several times too narrow."]}, "run_times": {"this_property": ["HSE06 single point with band energies (22 atoms, 25 k-points, bands at 7 k-points, spin-polarised): 2.2 min on 16 vCPUs (Intel Xeon).", "r²SCAN single point with independent-particle optics (22 atoms, 98 k-points, 194 bands, k·p interpolation between the k-points, spin-polarised): 1.9 min on 16 vCPUs (Intel Xeon).", "r²SCAN single point with independent-particle optics (22 atoms, 98 k-points, 1 k-point for the optics, 32 empty bands, spin-polarised): 41 s on 16 vCPUs (Intel Xeon).", "Together these used 76 vCPU-minutes."]}}